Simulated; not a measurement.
{"formula": "YbAgGa2", "space_group": "Pnma", "property": "orbital make-up of the electronic states", "method": {"name": "r²SCAN, with Löwdin's projections of the states", "program": "our DFT code", "known_error": "In our tests on 61 crystals, our DFT code and VASP agreed within 0.05 eV on a centre and 1 point on a share nine times in ten, but another choice of orbitals often changes a share by 10 to 60% of itself, and typically moves a centre by 0.1 eV, or by 0.3 for an early metal's d and 0.7 for a metal's p."}, "notes": ["Our DFT code projects the states on free atoms' orbitals, made orthogonal by Löwdin's method, and our own script averages over energy, so counts and shares are approximate.", "A shell's centre is the mean energy of the middle 80% of its filled states, over all its element's atoms, and its marks are the means around their 10% and 90% points. Its count includes its share of the bonds, so a formally empty shell has one too.", "Energies are from the Fermi level, and states are counted down to −12 eV, or −17 for Yb 5d, Ga 4s and Ga 4p. A shell may have gaps between its marks, so its centre is a mean and needn't be a level. Weight in a distant band can pull a mark far out, and the centre too.", "Densities of states are of both spins, and are converged to about 5%, except beside narrow peaks and in dips. Those at the Fermi level are averaged over about 0.1 eV, so beside a steep edge they take in its tail.", "The rest of the states lies in shells that aren't named, such as most elements' outer s, or in no orbital, as between the atoms. Most metals' empty p shells aren't projected on, so their neighbours' counts and shares take in part of that weight.", "The d shell of Yb is wide enough to take in part of the neighbours' states, so its weight in the filled states and at the Fermi level can be too high.", "These states are calculated without spin–orbit coupling, which would split Yb 4f.", "The remaining notes are on the crystal's structure and ground state.", "r²SCAN binds trivalent Yb too weakly, by about 0.6 eV for each Yb atom beyond its usual error, and divalent YbCl₂ by 0.4, in our tests against measurement. It also puts Yb's filled 4f levels too high, which narrows the gap of a compound of divalent Yb or closes it."], "caution": "The crystal's structure or ground state is in some doubt; see the notes after the results.", "values": {"filled_shells": {"Yb 5d": {"electrons_per_atom": 2.0, "centre_eV": -3.4, "lower_mark_eV": -8.0, "upper_mark_eV": -0.5}, "Yb 4f": {"electrons_per_atom": 13.7, "centre_eV": -0.3, "lower_mark_eV": -0.4, "upper_mark_eV": -0.2}, "Ag 4d": {"electrons_per_atom": 9.7, "centre_eV": -5.19, "lower_mark_eV": -6.0, "upper_mark_eV": -4.2}, "Ga 4s": {"electrons_per_atom": 1.0, "centre_eV": -6.61, "lower_mark_eV": -9.5, "upper_mark_eV": -2.4}, "Ga 4p": {"electrons_per_atom": 2.2, "centre_eV": -2.95, "lower_mark_eV": -7.2, "upper_mark_eV": -0.6}}, "states_at_the_fermi_level_per_eV_per_atom": 0.64, "mean_states_per_eV_per_atom_in_ranges_from_the_fermi_level": {"−1.5 to 0 eV": 2.67, "−0.3 to 0 eV": 6.28, "0 to 0.3 eV": 0.39, "0 to 1.5 eV": 0.27}, "shares_at_the_fermi_level_percent": {"Yb 4f": 54, "Ga 4p": 23, "Yb 5d": 16, "Ag 4d": 2, "Ga 4s": 2, "the rest": 4}, "states_at_the_fermi_level_per_eV_per_atom_of_its_element": {"Yb 5d": 0.4, "Yb 4f": 1.39, "Ag 4d": 0.053, "Ga 4s": 0.023, "Ga 4p": 0.3}}, "structure": {"cell": {"a": 6.959, "b": 4.3, "c": 10.246}, "sites": [["Yb", "4c", 0.2185, 0.25, 0.1721], ["Ag", "4c", 0.4608, 0.25, 0.9017], ["Ga", "4c", 0.0774, 0.25, 0.8495], ["Ga", "4c", 0.296, 0.25, 0.4641]], "relaxed_in": "r²SCAN", "starting_structure": "a calculated one from the Open Quantum Materials Database"}, "ground_state": {"method": "r²SCAN", "program": "our DFT code", "energy_above_hull_meV_per_atom": 0, "magnetic_order": "none"}, "notes_on_the_results": {"notes": ["Within 1.5 eV of the Fermi level the density of states, per eV and atom and averaged over about 0.1 eV, is highest (14.59) at −0.30 eV. It stays above half of that from −0.42 to −0.18 eV. Within 1.5 eV of the Fermi level it is lowest (0.13) at +0.95 eV.", "The remaining notes are on the crystal's structure and ground state.", "Spin–orbit coupling takes the ground state's density of states at the Fermi level from 0.64 to 1.79 per eV per atom. So large a change may come from a sharp peak, and is then unreliable."]}, "run_times": {"this_property": ["Our DFT code, r²SCAN single point with density of states (16 atoms, 160 k-points, 1,050-point k-mesh for the density of states): 80 s on 16 vCPUs (AMD EPYC)."]}}